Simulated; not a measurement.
{"formula": "ScCo6Sn6", "space_group": "P6/mmm", "property": "electric field gradients and quadrupole couplings", "method": {"name": "r²SCAN", "program": "dft", "known_error": "In our tests on 74 crystals, none a known magnet or with a U, 83 quadrupole couplings lay typically 10% from the measured ones, but small ones can be far off, and in four salts with nearly degenerate d orbitals Fe's Mössbauer splittings were mostly 1.6 to 3 times too large."}, "notes": ["The gradients are for atoms at rest. Vzz is the tensor's principal value of largest size. A coupling is the size of eQVzz/h, for the isotope's tabulated quadrupole moment Q (Stone, IAEA, INDC(NDS)-0833, 2021). A site's number counts its element's sites in the structure's order.", "Spin–orbit coupling is left out, which can move the gradients at and beside Sn. In our tests it moved some heavy elements' by next to nothing, and Bi's in Bi₂Se₃ by over half.", "The gradients are those of the magnetic state, whose order, uneven filling of the orbitals or slight distortion can give a site a gradient or an asymmetry that the structure's symmetry forbids. Where it makes a site's atoms differ, the largest is given. An NQR line leaves out the hyperfine field of that order, which would split it.", "The remaining notes are on the crystal's structure and ground state.", "r²SCAN puts the magnetic metals Cr, Fe and Co too low in energy beside many of their compounds, so one that has been made can seem unstable, most of all where that element is among its competing phases. r²SCAN puts grey tin, the reference for Sn, about 0.1 eV per atom too far below white tin, the metal (against the real difference in Mehl et al., arXiv:2010.07168). So a metal's formation energy can be about 0.1 eV too high for each Sn atom, as our fit to measured intermetallics also finds, with a wide scatter. That changes its energy above the hull only where elemental Sn is a competing phase.", "r²SCAN can give a metal moments that are too large, or that the real one lacks, and can choose the wrong order."], "caution": "Some of these results are doubtful; see the notes after them.", "structure": {"cell": {"a": 5.346, "c": 8.567}, "sites": [["Sc", "1a", 0, 0, 0], ["Co", "6i", 0.5, 0, 0.2477], ["Sn", "2c", "1/3", "2/3", 0], ["Sn", "2d", "1/3", "2/3", 0.5], ["Sn", "2e", 0, 0, 0.3313]], "relaxed_in": "r²SCAN", "starting_structure": "a guess, made by putting other elements into another crystal's structure, and relaxing or resizing it with learned potentials"}, "values": {"sites": {"Sc": {"Vzz_1e21_V_per_m2": -1.49, "asymmetry": 0.0, "Vzz_axis": "along c (towards a neighbouring Sn)", "isotope": "45Sc", "quadrupole_coupling_size_MHz": 7.91, "highest_NQR_line_MHz": 1.69}, "Co": {"Vzz_1e21_V_per_m2": 5.59, "asymmetry": 0.92, "isotope": "59Co", "quadrupole_coupling_size_MHz": 56.8, "highest_NQR_line_MHz": 11.1}, "Sn1": {"Vzz_1e21_V_per_m2": -13.9, "asymmetry": 0.0}, "Sn2": {"Vzz_1e21_V_per_m2": -19.5, "asymmetry": 0.0}, "Sn3": {"Vzz_1e21_V_per_m2": -6.39, "asymmetry": 0.0}}}, "ground_state": {"method": "r²SCAN", "program": "dft", "energy_above_hull_meV_per_atom": 90, "magnetic_order": "antiferromagnetic"}, "notes_on_the_results": {"notes": ["At Co, Sn1, Sn2 and Sn3, a coarser mesh of k-points may change the gradient by up to a quarter, or by 0.04 × 10²¹ V/m² where it is small.", "Where the asymmetry is near 1, Vzz's sign and axis say little."]}, "run_times": {"this_property": ["r²SCAN single point with electric field gradients, 2 runs (26 atoms, spin-polarised): 42 s (300 k-points) and 69 s (192 k-points) on 16 vCPUs."]}}